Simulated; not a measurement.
{"formula": "Sb2Se3", "space_group": "P2_1/c", "property": "surface energy and band edges", "of": {"face": "(0 2 1)", "termination": "2 Se, with Sb at 0.54 Å beneath it as cut"}, "method": {"name": "r²SCAN+rVV10 on a slab, with HSE06 for the band edges that are marked so", "program": "dft", "known_error": "In our tests on ten faces, ionisation energies were on average 0.4 eV off in HSE06 and 0.8 in r²SCAN, and up to 1.1 and 1.7 too low (MgO), and seven faces' affinities 0.3 and 0.4 eV off on average, and up to 0.9 and 1.2; the surface energy is untested."}, "notes": ["The band edges are the crystal's own, and leave out the face's states in the gap.", "Layers, chains or molecules can stay where the learned potential left them, with forces under the limit, so the outer atoms' moves are unsure.", "The cut breaks 3.3 Sb–Se (2.57 to 2.62 Å) bonds per nm², for the two new faces together.", "The slab is bare and stoichiometric. A learned potential (PET-OMat) chose its cut and starting positions, from which r²SCAN+rVV10 relaxed it, with its middle held. A reconstruction may have been missed.", "The values leave out spin–orbit coupling.", "The remaining notes are on the crystal's structure and ground state.", "Without spin–orbit coupling, a narrow gap in r²SCAN+rVV10 of a compound of Sb, Te, Hg or Tl can be too wide as well as too narrow."], "caution": "Some of these results are doubtful; see the notes after them.", "values": {"surface_energy_J_per_m2": 0.33, "ionisation_energy_eV": 5.85, "electron_affinity_eV": 4.74, "ionisation_energy_hse06_eV": 6.07, "electron_affinity_hse06_eV": 4.61, "gap_at_face_eV": 0.66, "empty_surface_states_below_conduction_bottom_eV": 0.46, "tensile_surface_stress_averaged_over_directions_N_per_m": 0.9, "outer_atoms_move_out_from_slab_middle_A": {"Se": -0.02}}, "measured": ["Measured on Sb2Se3 (Pnma): electron affinity 4.15 eV.", "Measured on Sb2Se3 (orthorhombic, Pbnm setting, Pnma): ionisation energy 5.13 eV ((100) face, XPS valence band edge and secondary electron cut-off)."], "structure": {"cell": {"a": 4.282, "b": 10.232, "c": 13.724, "beta": 107.64}, "sites": [["Sb", "4e", 0.0932, 0.1746, 0.4886], ["Sb", "4e", 0.3639, 0.1816, 0.76], ["Se", "4e", 0.0968, 0.606, 0.6015], ["Se", "4e", 0.3455, 0.0909, 0.345], ["Se", "4e", 0.4089, 0.7021, 0.3798]], "relaxed_in": "r²SCAN+rVV10", "starting_structure": "a calculated one from the Open Quantum Materials Database", "slab": {"atoms": 100, "thickness_A": 23.8, "surface_cell": {"a": 4.28, "b": 28.09, "gamma": 90.5}}}, "ground_state": {"method": "r²SCAN+rVV10", "program": "dft", "energy_above_hull_meV_per_atom": 25, "magnetic_order": "none"}, "notes_on_the_results": {"notes": ["Relaxing moves Se atoms by up to 2.5 Å, so the values are of a face that has rearranged, and may no longer end as it was cut.", "The remaining notes are on the crystal's structure and ground state.", "The crystal lies 25 meV per atom above another structure of this formula, a measured one (COD 1537807) in space group Pnma, whose strongest bonds, judged by their lengths, form chains."]}, "run_times": {"this_property": ["The learned potential PET-OMat, first guess at the structure, which DFT may not use (20 atoms): 17 s on 4 vCPUs (AMD EPYC).", "The learned potential PET-OMat, screening and relaxations of candidate slabs, 3 runs (at most 128 atoms): from 2.0 min (1 face) to 6.7 min (14 faces) on 16 vCPUs (AMD EPYC), summing to 11 min.", "r²SCAN+rVV10 relaxation in a fixed cell, 8 runs (cell with vacuum): from 20 s (40 atoms, 8 k-points, 5 steps) to 6.8 min (100 atoms, 6 k-points, 6 steps) on 16 vCPUs, summing to 22 min.", "r²SCAN+rVV10 single point, 12 runs: from 8 s (20 atoms, 30 k-points) to 2.0 min (100 atoms, 7 k-points, cell with vacuum) on 16 vCPUs, summing to 9.3 min.", "r²SCAN+rVV10 single point, 2 runs (20 atoms): 8 s (3 k-points, cell with vacuum) and 17 s (28 k-points) on 4 vCPUs (AMD EPYC).", "r²SCAN+rVV10 single point with band energies, 5 runs: from 11 s (20 atoms, 32 k-points, bands at 1 k-point) to 5.9 min (100 atoms, 7 k-points, bands at 16 k-points, cell with vacuum) on 16 vCPUs (Intel Xeon), summing to 17 min.", "r²SCAN+rVV10 single point with band energies (20 atoms, 12 k-points, bands at 1 k-point): 9 s on 4 vCPUs (AMD EPYC).", "HSE06 single point with band energies (20 atoms, 32 k-points, bands at 4 k-points): 64 s on 32 vCPUs (AMD EPYC).", "HSE06 single point, 3 runs (cell with vacuum): from 41 s (20 atoms, 3 k-points) to 15 min (60 atoms, 4 k-points) on 16 vCPUs (Intel Xeon), summing to 19 min.", "Together these used 22 vCPU-hours.", "These runs were for 4 cuts of its faces together."]}}